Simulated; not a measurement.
{"material": "amorphous SiO₂/largely crystalline HfO₂ with an oxide layer of 75% Sc and 25% La", "family": "dipole layers between amorphous silica and largely crystalline hafnia", "design": {"dopant": "La", "codopant": "Sc", "share": 75}, "added_cations_1e14_per_cm2": {"La": 1.81, "Sc": 5.44}, "method": "Learned potentials made this structure. NEP89 quenched the two films, and PET-MAD relaxed them, and then, with every mass set to 25 u, melted the middle of the stack at 5000 K, held it at 3200 K for 4.5 ps, cooled it to 1400 K in 9 ps and then to 100 K, and relaxed it. r²SCAN at 500 eV (PAW, Γ point, dipole correction) then relaxed it for up to 12 steps, towards 0.12 eV/Å. Atoms tagged 0 stayed where the potentials put them, and those tagged 2 moved as one body. The undoped stacks' and crystalline oxides' values were calculated beforehand in the DFT code, with the same PAW files. A threshold shift is the vacuum step of a blank, which is the same stack with a layer of HfO₂, less this stack's.", "check_against_measurements": "This method missed its check: for six elements, differences between mean shifts were 0.32 V off, where 0.25 was allowed and predicting no change gives 0.44. That supports a large change's direction, and not its size. The other quantities are unchecked. Measured with Sc alone, in other stacks: −0.05 V for a whole film of its oxide, with fixed charge taken out (Adachi et al., ECS Transactions 11(4), 157, 2007).", "limits": "There is no silicon channel, gate metal or fixed charge, and the layer was put at the interface by hand. The potentials have no explicit long-range electrostatics. PET-MAD's energies favour large dipoles more than r²SCAN's do, so it probably exaggerates differences between layers. The slab's free faces can set its gap. The melt's height is fixed by an assumed volume for each oxide, which the added thickness mostly repeats.", "note": "This is one small glass. Its step scatters from glass to glass by 0.6 to 1.2 V, depending on the layer, so only the mean of many is a prediction. A state's shares are as the DFT code divides it among the atoms, and another division would give other shares.", "zero_of_the_shifts": "The blank only adds HfO₂ to HfO₂, which should shift nothing, yet its vacuum step lies 0.26 ± 0.05 V from that of the stack with no layer, for an unknown cause. So the zero of these shifts is unsure by about that much, and those from the blank were mostly more negative than the measured ones.", "threshold_shift_of_all_cells_V": {"mean": -0.344, "standard_error": 0.061, "cells": 128, "mean_from_the_stack_with_no_layer": -0.079}, "r2SCAN": {"vacuum_step_hafnia_less_silica_eV": -0.732, "slab_gap_eV": 3.928, "highest_filled_state_shares": {"O": 0.95, "Si": 0.02, "Hf": 0.0, "La": 0.0, "Sc": 0.02}, "lowest_empty_state_shares": {"O": 0.39, "Si": 0.0, "Hf": 0.61, "La": 0.0, "Sc": 0.0}, "threshold_shift_V": -1.097, "largest_force_left_eV_per_angstrom": 0.303, "dopants": {"La": {"effective_coordination_number": 6.08, "oxygen_bond_angstrom": 2.493, "share_of_its_oxygens_on_Si": 0.54, "share_of_its_oxygens_on_Hf": 0.54}, "Sc": {"effective_coordination_number": 5.23, "oxygen_bond_angstrom": 2.097, "share_of_its_oxygens_on_Si": 0.74, "share_of_its_oxygens_on_Hf": 0.3}}, "Si_O_Si_bridges": 38, "oxygens_on_one_Si": 19, "O_O_bonds": 0}, "structure_from_the_learned_potentials": {"cell_angstrom": [10.5, 10.5, 29.0], "elements": "O O Si O O Si O O O O Si Si O Si O O Si Si Si O Si O O O Si Si O O O O Si Si O O O O Si O O O O O Si O Si Si O Si O O O O Si O O O O O O O O Si O Si Si Si O O Si O O O O O Hf O O O O O O Hf Hf Hf Hf O Hf Hf O O O O O O O Hf O Hf O O O O O O Hf O Hf Hf O O Hf O Hf O O O O O Hf Hf Hf O O Hf O O O Hf O O O Hf Hf O O Hf O O O O Hf Hf O O O La O Sc O O Sc O O O O Sc O Sc O O La Sc Sc O", "tags": "10011100110111100111001010010100011010000001010000110001011001111111010121122121211112211111222221211221122211222122111111112222111221221211222211111111111111111111", "positions_angstrom": [[1.332, 5.559, 12.02], [4.109, 6.675, 7.444], [1.584, 4.051, 7.967], [7.976, 3.271, 14.819], [9.241, 7.879, 11.857], [2.172, 5.452, 10.68], [2.352, 7.379, 5.69], [8.678, 5.124, 7.584], [2.2, 1.463, 9.664], [8.808, 3.122, 9.638], [1.629, 8.667, 6.411], [8.885, 7.552, 10.349], [3.878, 7.688, 17.892], [1.188, 8.003, 9.523], [9.664, 9.512, 16.211], [1.655, 8.47, 8.037], [7.398, 9.168, 8.5], [3.799, 10.056, 13.692], [8.865, 3.988, 13.656], [3.705, 4.963, 10.921], [3.836, 0.393, 6.269], [2.869, 3.189, 7.499], [0.452, 1.039, 15.106], [0.127, 3.354, 7.803], [5.727, 7.736, 12.814], [7.943, 5.652, 6.22], [7.91, 9.407, 5.4], [6.312, 5.918, 16.517], [6.96, 10.434, 7.58], [2.281, 6.886, 9.935], [5.672, 6.67, 7.864], [6.789, 10.482, 5.959], [5.194, 10.15, 5.719], [1.116, 9.224, 10.524], [8.336, 0.385, 14.377], [5.534, 3.272, 6.625], [9.857, 10.399, 14.847], [0.074, 8.82, 5.923], [6.182, 8.06, 8.559], [6.534, 6.389, 6.532], [7.602, 4.289, 5.348], [2.514, 9.981, 6.017], [3.943, 3.288, 6.269], [4.587, 2.759, 9.544], [9.007, 8.393, 6.126], [4.292, 2.338, 13.627], [3.984, 0.674, 7.874], [2.973, 6.073, 6.438], [8.116, 2.613, 7.25], [3.692, 1.853, 5.515], [10.294, 1.471, 11.318], [1.703, 4.342, 9.542], [9.042, 3.619, 8.098], [3.614, 4.779, 5.615], [7.008, 1.477, 5.315], [5.747, 6.97, 11.335], [8.846, 6.849, 5.573], [4.431, 8.715, 13.024], [10.216, 7.276, 9.474], [8.65, 8.45, 7.724], [5.913, 5.393, 8.832], [3.479, 1.82, 8.891], [7.814, 1.02, 11.319], [8.882, 2.218, 11.061], [4.64, 3.667, 10.932], [6.413, 5.769, 10.429], [10.155, 9.389, 13.604], [6.124, 4.311, 11.12], [7.038, 2.917, 6.084], [8.041, 9.019, 10.004], [1.665, 5.462, 7.189], [4.09, 2.658, 12.056], [0.445, 5.984, 23.679], [1.504, 5.66, 15.837], [2.846, 4.244, 19.559], [8.085, 7.725, 21.67], [5.365, 0.73, 21.865], [10.414, 4.161, 14.038], [8.13, 2.473, 23.625], [3.867, 9.48, 19.895], [0.44, 2.484, 23.684], [5.019, 9.492, 17.867], [2.486, 7.696, 19.396], [0.198, 6.197, 17.21], [5.269, 6.151, 18.178], [0.438, 9.486, 23.685], [6.837, 4.224, 23.252], [7.964, 7.532, 19.586], [6.873, 5.689, 19.347], [3.772, 0.777, 17.835], [9.192, 0.898, 18.049], [4.349, 4.214, 18.139], [8.085, 4.222, 21.667], [8.13, 9.47, 23.631], [5.364, 4.229, 21.862], [1.587, 7.735, 23.256], [0.115, 0.732, 21.868], [2.539, 0.598, 19.537], [2.835, 7.741, 21.669], [4.006, 2.373, 20.041], [9.09, 7.676, 18.007], [8.085, 0.721, 21.672], [5.364, 7.732, 21.864], [8.912, 9.496, 19.891], [5.254, 2.28, 18.289], [0.113, 7.734, 21.869], [4.249, 2.48, 22.151], [6.836, 7.725, 23.255], [6.063, 9.541, 16.261], [5.752, 6.644, 13.998], [1.585, 0.734, 23.259], [8.134, 5.969, 23.625], [9.5, 2.479, 22.154], [6.28, 8.038, 18.646], [5.688, 2.478, 23.679], [2.881, 9.486, 23.63], [6.179, 0.369, 18.893], [1.622, 5.725, 18.998], [8.344, 4.302, 19.532], [10.295, 9.445, 18.169], [0.118, 2.407, 18.124], [1.54, 2.574, 19.518], [3.984, 6.034, 20.02], [7.94, 0.934, 19.574], [2.836, 4.232, 21.666], [2.886, 5.984, 23.62], [2.883, 2.487, 23.628], [9.502, 5.978, 22.153], [2.741, 0.221, 12.699], [6.944, 2.798, 19.284], [9.359, 2.512, 20.04], [9.498, 9.481, 22.157], [6.834, 0.724, 23.256], [3.209, 9.97, 15.197], [5.692, 5.978, 23.676], [4.253, 5.981, 22.148], [9.304, 6.012, 20.105], [0.114, 4.229, 21.868], [1.144, 7.93, 17.792], [1.296, 9.433, 19.782], [1.59, 4.232, 23.254], [4.248, 9.482, 22.155], [5.687, 9.477, 23.683], [2.836, 0.738, 21.673], [5.483, 3.29, 14.142], [7.575, 8.026, 15.585], [8.199, 5.491, 13.65], [1.531, 3.88, 15.057], [2.988, 2.495, 14.568], [1.457, 2.937, 16.773], [8.469, 9.86, 12.327], [9.583, 6.724, 15.673], [7.949, 6.234, 10.209], [9.677, 4.29, 17.959], [4.978, 0.825, 13.816], [2.221, 0.988, 16.007], [1.201, 0.526, 17.844], [6.785, 1.632, 14.873], [6.061, 2.115, 16.572], [8.671, 3.349, 12.205], [10.487, 6.756, 13.509], [1.454, 0.476, 11.252], [6.497, 4.95, 14.727], [7.011, 8.706, 13.107]]}, "structure_after_r2SCAN": {"cell_angstrom": [10.5, 10.5, 29.0], "elements": "O O Si O O Si O O O O Si Si O Si O O Si Si Si O Si O O O Si Si O O O O Si Si O O O O Si O O O O O Si O Si Si O Si O O O O Si O O O O O O O O Si O Si Si Si O O Si O O O O O Hf O O O O O O Hf Hf Hf Hf O Hf Hf O O O O O O O Hf O Hf O O O O O O Hf O Hf Hf O O Hf O Hf O O O O O Hf Hf Hf O O Hf O O O Hf O O O Hf Hf O O Hf O O O O Hf Hf O O O La O Sc O O Sc O O O O Sc O Sc O O La Sc Sc O", "tags": "10011100110111100111001010010100011010000001010000110001011001111111010121122121211112211111222221211221122211222122111111112222111221221211222211111111111111111111", "positions_angstrom": [[1.967, 5.347, 12.202], [4.109, 6.675, 7.444], [1.584, 4.051, 7.967], [8.346, 3.35, 14.746], [9.309, 7.967, 11.839], [2.405, 5.336, 10.653], [2.352, 7.379, 5.69], [8.678, 5.124, 7.584], [2.367, 1.368, 9.928], [8.817, 3.204, 9.63], [1.629, 8.667, 6.411], [8.925, 7.614, 10.352], [4.089, 8.259, 17.317], [1.275, 7.976, 9.533], [9.956, 9.973, 15.663], [1.655, 8.47, 8.037], [7.398, 9.168, 8.5], [4.076, 10.223, 13.674], [9.057, 4.162, 13.52], [3.966, 4.94, 10.52], [3.836, 0.393, 6.269], [2.869, 3.189, 7.499], [0.676, 1.508, 14.495], [0.127, 3.354, 7.803], [5.841, 7.811, 12.775], [7.943, 5.652, 6.22], [7.91, 9.407, 5.4], [6.771, 6.133, 16.377], [6.96, 10.434, 7.58], [2.275, 6.792, 9.968], [5.672, 6.67, 7.864], [6.789, 10.482, 5.959], [5.194, 10.15, 5.719], [1.37, 9.108, 10.635], [8.586, 0.652, 13.831], [5.534, 3.272, 6.625], [10.13, 10.816, 14.298], [0.074, 8.82, 5.923], [6.182, 8.06, 8.559], [6.534, 6.389, 6.532], [7.602, 4.289, 5.348], [2.514, 9.981, 6.017], [3.943, 3.288, 6.269], [4.774, 2.667, 9.342], [9.007, 8.393, 6.126], [4.618, 2.53, 13.297], [3.984, 0.674, 7.874], [2.973, 6.073, 6.438], [8.116, 2.613, 7.25], [3.692, 1.853, 5.515], [10.063, 1.127, 11.044], [1.707, 4.293, 9.571], [9.042, 3.619, 8.098], [3.614, 4.779, 5.615], [7.008, 1.477, 5.315], [5.789, 6.945, 11.348], [8.846, 6.849, 5.573], [4.532, 8.814, 13.004], [10.264, 7.353, 9.49], [8.65, 8.45, 7.724], [5.913, 5.393, 8.832], [3.543, 1.713, 9.0], [7.6, 1.26, 11.198], [8.864, 2.25, 10.975], [4.883, 3.634, 10.667], [6.481, 5.786, 10.404], [10.585, 9.864, 13.041], [6.342, 4.263, 10.979], [7.038, 2.917, 6.084], [8.067, 9.085, 9.99], [1.665, 5.462, 7.189], [4.196, 2.686, 11.761], [0.528, 6.617, 23.074], [1.754, 6.27, 15.246], [2.92, 4.847, 18.971], [8.168, 8.358, 21.065], [5.448, 1.363, 21.26], [10.544, 4.662, 13.864], [8.213, 3.107, 23.019], [3.984, 10.103, 19.25], [0.523, 3.117, 23.079], [5.114, 10.144, 17.063], [2.672, 8.34, 18.791], [0.431, 6.753, 16.66], [5.441, 6.718, 17.726], [0.521, 10.12, 23.08], [6.92, 4.858, 22.647], [8.077, 8.171, 18.984], [6.914, 6.402, 19.06], [3.886, 1.462, 17.266], [9.298, 1.494, 17.421], [4.418, 4.843, 17.582], [8.168, 4.856, 21.061], [8.213, 10.103, 23.025], [5.448, 4.863, 21.257], [1.67, 8.368, 22.651], [0.198, 1.365, 21.263], [2.651, 1.232, 18.941], [2.918, 8.374, 21.064], [4.072, 3.006, 19.466], [9.296, 8.199, 17.45], [8.168, 1.355, 21.067], [5.448, 8.366, 21.259], [9.011, 10.117, 19.283], [5.349, 2.928, 17.741], [0.196, 8.368, 21.264], [4.332, 3.114, 21.546], [6.919, 8.358, 22.65], [6.532, 10.428, 15.714], [5.894, 6.815, 14.041], [1.668, 1.368, 22.654], [8.218, 6.602, 23.02], [9.584, 3.112, 21.548], [6.531, 8.63, 17.75], [5.772, 3.111, 23.074], [2.964, 10.119, 23.024], [6.278, 1.009, 18.238], [1.728, 6.332, 18.395], [8.417, 4.953, 18.916], [10.464, 10.031, 17.626], [0.21, 3.041, 17.428], [1.623, 3.215, 18.847], [4.07, 6.668, 19.441], [8.041, 1.567, 18.942], [2.919, 4.866, 21.061], [2.969, 6.618, 23.015], [2.966, 3.121, 23.022], [9.586, 6.612, 21.548], [2.793, 0.29, 12.912], [7.03, 3.438, 18.734], [9.444, 3.162, 19.413], [9.582, 10.115, 21.551], [6.917, 1.358, 22.651], [3.758, 10.283, 15.298], [5.775, 6.612, 23.071], [4.336, 6.615, 21.542], [9.402, 6.636, 19.506], [0.198, 4.863, 21.263], [1.334, 8.533, 17.211], [1.419, 10.052, 19.211], [1.673, 4.865, 22.649], [4.331, 10.115, 21.549], [5.77, 10.111, 23.077], [2.919, 1.372, 21.067], [5.927, 3.386, 13.557], [7.749, 8.299, 15.289], [8.13, 5.49, 13.414], [1.902, 4.491, 14.349], [3.358, 2.908, 14.234], [1.588, 3.487, 16.083], [8.501, 10.128, 11.988], [9.816, 7.28, 15.07], [7.988, 6.322, 10.143], [9.827, 4.938, 17.374], [5.194, 0.99, 13.534], [2.384, 1.549, 15.498], [1.319, 1.131, 17.27], [7.016, 1.748, 14.656], [6.129, 2.989, 16.012], [9.104, 3.312, 12.152], [11.032, 7.222, 13.176], [1.368, 0.336, 11.504], [6.693, 4.952, 14.674], [7.085, 8.86, 12.903]]}, "run_times": ["melt and quench of 2 cells with the learned potential PET-MAD, 64 runs (164 atoms): 1,986 to 5,424 s each on 4 vCPUs (AMD EPYC, Intel Xeon).", "r²SCAN relaxation, 128 runs (164 atoms): 110 to 802 s each on 16 vCPUs (AMD EPYC, Intel Xeon).", "HSE06 single point, 4 runs (164 atoms): 373 to 626 s each on 16 vCPUs (AMD EPYC, Intel Xeon)."]}